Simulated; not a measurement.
{"formula": "Nb3Rh", "space_group": "Pm-3n", "property": "surface energy and work function", "of": {"face": "(1 0 0)", "terminations": ["half a plane of Nb, with Nb2Rh at 1.29 Å beneath it as cut", "half a plane of Nb, with Nb2Rh at 1.29 Å beneath it as cut"]}, "method": {"name": "r²SCAN on a slab", "program": "dft", "known_error": "In our r²SCAN tests, work functions were 0.2 eV too low on average and up to 0.7 (37 faces of 16 crystals), and five elements' mean surface energies within 21% of measurement; compounds' are untested."}, "notes": ["The surface stress is rough: in our test on one face of a metal, it went from 0.8 to 1.9 N/m with the mesh and the thickness.", "The cut leaves half of one plane on each side, and a face that ends in a whole plane can have very different values.", "The cut breaks 33.9 Nb–Nb (2.57 to 3.15 Å) and 22.6 Nb–Rh (2.88 Å) bonds per nm², for the two new faces together.", "The slab's two sides end in the same planes, but their atoms may lie differently, so its energy and stress are their means, and any pair of numbers has one for each.", "The slab is bare and stoichiometric. A learned potential (PET-OMat) chose its cut and starting positions, from which r²SCAN relaxed it, with its middle held. A reconstruction may have been missed, and no other thickness was tried."], "values": {"mean_surface_energy_J_per_m2": 2.68, "work_function_eV": [4.07, 4.12], "mean_tensile_surface_stress_averaged_over_directions_N_per_m": 2.9, "outer_atoms_move_out_from_slab_middle_A": [{"Nb": -0.13}, {"Nb": -0.18}]}, "structure": {"cell": {"a": 5.149}, "sites": [["Nb", "6c", 0.25, 0, 0.5], ["Rh", "2a", 0, 0, 0]], "relaxed_in": "r²SCAN", "starting_structure": "a measured one from the Crystallography Open Database", "slab": {"atoms": 48, "thickness_A": 15.4, "surface_cell": {"a": 5.15, "b": 10.3, "gamma": 90.0}}}, "ground_state": {"method": "r²SCAN", "program": "dft", "energy_above_hull_meV_per_atom": 0, "magnetic_order": "none"}, "notes_on_the_results": {"notes": ["Another cut of this face gives 2.65 J/m², as the mean of its two sides.", "Another cut of this face gives 2.68 J/m²."]}, "run_times": {"this_property": ["The learned potential PET-OMat, first guess at the structure, which DFT may not use (8 atoms): 10 s on 4 vCPUs (AMD EPYC).", "The learned potential PET-OMat, screening and relaxations of candidate slabs, 3 runs (at most 112 atoms): from 40 s (1 face) to 1.7 min (8 faces) on 16 vCPUs, summing to 3.2 min.", "r²SCAN relaxation in a fixed cell, 7 runs (cell with vacuum): from 2.6 min (32 atoms, 25 k-points, 7 steps) to 20 min (64 atoms, 15 k-points, 8 steps) on 16 vCPUs (AMD EPYC), summing to 59 min.", "r²SCAN single point, 11 runs: from 16 s (16 atoms, 832 k-points) to 6.4 min (48 atoms, 66 k-points, cell with vacuum) on 16 vCPUs, summing to 22 min.", "r²SCAN single point, 3 runs (8 atoms): from 16 s (1,573 k-points) to 67 s (1,584 k-points) on 4 vCPUs (AMD EPYC), summing to 2.3 min.", "Together these used 23 vCPU-hours.", "These runs were for 7 cuts of its faces together."]}}